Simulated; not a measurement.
{"formula": "Zn", "space_group": "P6_3/mmc", "property": "the optical frequencies, with the atoms that move in each", "method": {"name": "lattice dynamics at Γ, starting from the crystal as relaxed in PBE0", "program": "our DFT code", "run_in": "PBE0", "as_run": ["Our DFT code calculated the vibrations at Γ from displacements in PBE0, for the relaxed crystal. No second code here has checked a metal's vibrations in a hybrid."], "in_general": "The harmonic frequencies at the zone centre of the primitive cell are calculated in the ground state's own method and magnetic order, for a metal or an insulator. They leave out the longitudinal shift, anharmonicity and the rest of the zone, so they can't show that a crystal is stable. Against 15 or more crystals' measurements, r²SCAN's and HSE06's highest frequency was typically 2 or 3% off, more if soft. Our DFT code gives the force constants, or VASP the forces on displaced atoms, from which our own scripts take them. The scripts impose the crystal's symmetry and the acoustic sum rule, and find the modes."}, "values": {"lowest_optical_vibration_at_Γ_in_cm⁻¹": 73, "highest_vibration_at_Γ_without_the_longitudinal_shift_in_cm⁻¹": 131}, "structure": {"cell": {"a": 2.638, "c": 5.05}, "sites": [["Zn", "2c", "1/3", "2/3", 0.25]], "relaxed_in": "PBE0", "starting_structure": "a measured one from the Crystallography Open Database"}, "notes_on_the_results": {"notes": ["Our DFT code calculated the vibrations at Γ from displacements in PBE0, for the relaxed crystal. No second code here has checked a metal's vibrations in a hybrid.", "Optical vibrations at Γ in cm⁻¹: 73 (×2), 131.", "The root mean square of all the frequencies at Γ, with the three acoustic ones as zero, is 68 cm⁻¹."]}, "run_times": {"this_calculation": ["Our DFT code, PBE0 finite-difference Γ-point phonons with their ground state (2 atoms, 8,125 k-points): 8.2 min on 32 vCPUs (Intel Xeon).", "Our DFT code, r²SCAN single point with band energies (2 atoms, 1,800 k-points, bands at 479 k-points): 3 s on 4 vCPUs (AMD EPYC).", "Together these used 4.4 vCPU-hours."]}}